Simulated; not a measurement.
{"formula": "NiAsS", "space_group": "P2_13", "property": "surface energy and work function", "of": {"face": "(1 1 0)", "termination": "S, with Ni2AsS at 0.91 Å beneath it as cut"}, "method": {"name": "r²SCAN on a slab", "program": "dft", "known_error": "In our r²SCAN tests on four faces of Fe and Ni, work functions were 0.25 to 1.0 eV too low, and Fe's mean surface energy matched measurement; other magnets' are untested."}, "notes": ["The slab was started in the crystal's magnetic order, and no other was tried at the face.", "The surface stress is rough: in our test on one face of a metal, it went from 0.8 to 1.9 N/m with the mesh and the thickness.", "The cut parts a slightly buckled plane of atoms, and a face that ends in the whole plane can have very different values.", "The cut breaks 13.2 Ni–S (2.35 Å) and 4.4 Ni–As (2.39 Å) bonds per nm², for the two new faces together.", "The slab is bare and stoichiometric. A learned potential (PET-OMat) chose its cut and starting positions, from which r²SCAN relaxed it. A reconstruction may have been missed, and no other thickness was tried."], "caution": "The crystal's structure or ground state is in some doubt; see the notes after the results.", "structure": {"cell": {"a": 5.676}, "sites": [["Ni", "4a", 0.2553, 0.2553, 0.2553], ["As", "4a", 0.6311, 0.6311, 0.6311], ["S", "4a", 0.8649, 0.8649, 0.8649]], "relaxed_in": "r²SCAN", "starting_structure": "a measured one from the Crystallography Open Database", "slab": {"atoms": 36, "thickness_A": 12.0, "surface_cell": {"a": 5.68, "b": 8.03, "gamma": 90.0}}}, "values": {"surface_energy_J_per_m2": 0.92, "work_function_eV": 5.18, "tensile_surface_stress_averaged_over_directions_N_per_m": 0.8, "outer_atoms_move_out_from_slab_middle_A": {"S": 0.04}}, "ground_state": {"method": "r²SCAN", "program": "dft", "energy_above_hull_meV_per_atom": 0, "magnetic_order": "ferromagnetic", "kind_of_order_is_decided_in_this_method": false}, "notes_on_the_results": {"notes": ["Another cut of this face gives 0.98 J/m².", "The remaining notes are on the crystal's structure and ground state.", "The magnetic order is undecided, since the lowest states are too close to rank with confidence. DFT often gives a metal weak moments that the real one lacks, so this one's may not be real."]}, "run_times": {"this_property": ["The learned potential PET-OMat, first guess at the structure, which DFT may not use (12 atoms): 7 s on 4 vCPUs (Intel Xeon).", "The learned potential PET-OMat, screening and relaxations of candidate slabs, 3 runs (at most 96 atoms): from 49 s (1 face) to 2.4 min (8 faces) on 16 vCPUs, summing to 4.2 min.", "r²SCAN relaxation in a fixed cell, 4 runs (spin-polarised, cell with vacuum): from 2.7 min (36 atoms, 35 k-points, 5 steps) to 5.8 min (60 atoms, 21 k-points, 6 steps) on 16 vCPUs (AMD EPYC), summing to 15 min.", "r²SCAN single point, 7 runs (spin-polarised): from 93 s (12 atoms, 1,200 k-points) to 5.9 min (36 atoms, 70 k-points, cell with vacuum) on 16 vCPUs (AMD EPYC), summing to 23 min.", "Together these used 11 vCPU-hours.", "These runs were for 4 cuts of its faces together."]}}